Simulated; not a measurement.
{"formula": "MgCdO2", "space_group": "R-3m", "property": "point defect", "of": {"defect": "Cl on O's site"}, "method": {"name": "HSE06 supercell at one k-point, with the atoms held where r²SCAN left them after a search in PBEsol, and corrected for its size", "program": "VASP 6.6.1, with our DFT code for the band gap and the permittivities, and pydefect 0.10.1 for the correction"}, "notes": ["Charges from +1 to −1 were calculated, in a supercell of 72 atoms whose images lie 9.5 Å apart. There, at one mean-value k-point, away from Γ, VASP relaxed ten defect structures with PBEsol, and then, with r²SCAN, the best at each charge that the defect held. A relaxation stops, often at its first step in the second functional, once it is predicted to gain under 4 meV more in the first or 8 meV in the second, and that gain is counted. One that runs out of steps may have up to 50 meV left. The size correction (after Kumagai and Oba) uses a static permittivity of 13.5 to 14.9 by axis.", "Only the nearest neighbours are listed, so longer bonds may be left out.", "The remaining notes are on the crystal's structure and ground state.", "The gap of an oxide of Zn, Cd, In or tetravalent Sn in r²SCAN is often half the real one."], "caution": "Some of these results are doubtful; see the notes after them.", "structure": {"cell": {"a": 3.139, "c": 15.717}, "sites": [["Mg", "3a", 0, 0, 0], ["Cd", "3b", 0, 0, 0.5], ["O", "6c", 0, 0, 0.2604]], "relaxed_in": "r²SCAN", "starting_structure": "a calculated one from the Open Quantum Materials Database"}, "values": {"host_band_gap_eV": 2.93, "stable_charges": [1, 0], "transition_levels": [{"charges": "+1/0", "above_valence_band_eV": 2.92, "below_conduction_band_eV": 0.02, "kind": "shallow donor"}]}, "ground_state": {"method": "r²SCAN", "program": "our DFT code", "energy_above_hull_meV_per_atom": 59, "magnetic_order": "none"}, "notes_on_the_results": {"notes": ["VASP then ran HSE06 on two of the defect's structures and on the perfect cell, with the atoms held. Those are the states that were stable in r²SCAN or might become so, and the hybrid hasn't tested any other charge. The valence-band top is the perfect cell's highest level, moved by r²SCAN's step from its k-point to the true top, and the gap of 2.9 eV is HSE06's by our DFT code.", "As the Fermi level rises through the gap, the defect's charge goes from +1 to 0. (+1/0) is shallow: no deeper state of its electron was found, and a hydrogen-like model with a calculated band mass of 0.26 free-electron masses binds it by roughly 0.017 eV. No negative state was found to be stable in the gap.", "Counting from the valence-band top, the study from r²SCAN's energies, in the same gap, has (+1/0) shallow, about 0.017 eV from the conduction-band bottom by a hydrogen-like model.", "At a charge of +1, it has 3 Mg at 2.41 Å and 3 Cd at 2.52 Å, where O had 3 Mg at 2.14 Å and 3 Cd at 2.34 Å.", "In HSE06 some of the charge is in a band at a charge of 0, so that state is left out.", "At a charge of −1 the extra electrons spread widely from each of the search's usual starting structures that settled in PBEsol, whose conduction band lies too low. So four distorted starting structures were relaxed again at a k-point where that band lies 1.01 eV higher. None gave a settled structure with those electrons localised in the gap. A DX centre isn't ruled out.", "These further numbers aren't settled. A state at a charge of 0 isn't counted, since some of the charge is in a band. If it is counted, then by HSE06's own states, at +1 and 0, (+1/0) lies 0.60 eV inside the conduction band. The energy of so spread an electron depends on the cell. At its one k-point, the perfect crystal's lowest empty level lies 0.84 eV above the conduction-band bottom, and the electron gains up to 0.16 eV by exchange with itself.", "A shallow level's depth isn't the hybrid's own, since the model takes its mass and permittivity from the study in r²SCAN. HSE06 often makes so wide a gap too narrow, by a few tenths of an eV or, in the widest, by over 2 eV, so levels may lie further from one edge or both than is given, and one just inside the true gap may be missed."], "on_the_method": {"known_error": "Twenty donors' levels were 0.13 eV from measured ones on average, but the eight deeper than 0.1 eV were 0.3 off and the worst 1.2."}}, "run_times": {"this_property": ["Our DFT code, r²SCAN single point (4 atoms, 256 k-points): 2 s on 4 vCPUs (Intel Xeon 6975P-C).", "Our DFT code, HSE06 single point with band energies (4 atoms, 256 k-points, bands at 2 k-points): 16 s on 16 vCPUs (AMD EPYC).", "Our DFT code, r²SCAN single point with band energies (4 atoms, 500 k-points, bands at 4 k-points): 9 s on 4 vCPUs (Intel Xeon Platinum 8124M).", "Our DFT code, r²SCAN DFPT Γ-point phonons, permittivity and Born charges with their ground state (4 atoms, 432 k-points, further k-points of its own for the field's response): 20 s on 4 vCPUs (Intel Xeon 6975P-C).", "pydefect, finite-size charge corrections, 10 runs: 2 to 3 s each on 4 vCPUs, summing to 23 s.", "Its runs, timed or not, include those on the perfect crystal, and the semilocal search for the defect's structures."]}}